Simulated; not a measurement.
{"formula": "PtIn2", "space_group": "Fm-3m", "property": "phonon spectrum", "method": {"name": "harmonic phonons by finite displacements in r²SCAN", "program": "The DFT code for the forces and phonopy 4.13 for the interpolation, with our own scripts for the force constants and sums", "known_error": "In our tests on crystals that r²SCAN makes metals without moments, the entropy at 298 K was typically 2% from the measured one and at worst 13% too low (13 crystals), the highest optical frequency at Γ, without any longitudinal shift, typically 4% and at worst 14% (14), and the zone's boundary wasn't tested."}, "notes": ["The force constants are from frozen waves at 6 distinct wavevectors, on a superlattice that is at least 12 Å across.", "The electrons are smeared by 0.15 eV, which weakens any anomaly that comes from the Fermi surface.", "The sums over the modes are given whether or not the crystal survives to each temperature, and leave out anharmonicity, thermal expansion and the electrons' part.", "The k-points can move a metal's low modes far: in our tests a denser mesh raised one by half in one metal, and made a large imaginary one real in another.", "An instability that the Fermi surface causes between the calculated wavevectors could be missed, as could a weak one to a uniform strain.", "The Debye temperature is that of a Debye spectrum with the same mean frequency, and can lie far from the usual one, which rests on the sound waves.", "The dispersion's lines are in the reciprocal axes of the conventional cell, and run from Γ up to the wave that doubles the primitive cell. A point with * is interpolated, which is least sure for the lowest branches, and can make a real mode imaginary.", "The values leave out spin–orbit coupling."], "values": {"has_imaginary_modes": false, "highest_frequency_cm-1": 167, "optical_frequencies_at_gamma_cm-1": [137, 137, 137, 137, 137, 137], "frequencies_at_zone_boundary_cm-1": {"L": [50, 50, 103, 118, 118, 125, 137, 146, 146], "X": [76, 76, 87, 91, 91, 113, 161, 163, 163]}, "dispersion_cm-1": {"(ζ, 0, 0)": {"ζ = 0": [0, 0, 0, 137, 137, 137, 137, 137, 137], "ζ = 1/4*": [23, 23, 45, 125, 125, 128, 137, 147, 147], "ζ = 1/2": [45, 45, 82, 108, 113, 113, 143, 155, 155], "ζ = 3/4*": [64, 64, 92, 101, 101, 106, 154, 161, 161], "ζ = 1": [76, 76, 87, 91, 91, 113, 161, 163, 163]}, "(ζ, ζ, 0)": {"ζ = 0": [0, 0, 0, 137, 137, 137, 137, 137, 137], "ζ = 1/4*": [27, 32, 63, 117, 123, 129, 139, 146, 150], "ζ = 1/2": [50, 60, 93, 98, 115, 131, 141, 148, 158], "ζ = 3/4*": [66, 82, 82, 89, 100, 124, 153, 159, 163], "ζ = 1": [76, 76, 87, 91, 91, 113, 161, 163, 163]}, "(ζ, ζ, ζ)": {"ζ = 0": [0, 0, 0, 137, 137, 137, 137, 137, 137], "ζ = 1/8*": [18, 18, 41, 125, 130, 130, 141, 141, 145], "ζ = 1/4*": [34, 34, 75, 117, 123, 123, 144, 144, 147], "ζ = 3/8*": [46, 46, 97, 118, 119, 119, 142, 146, 146], "ζ = 1/2": [50, 50, 103, 118, 118, 125, 137, 146, 146]}}, "density_of_states": {"bin_width_cm-1": 10, "percent_of_modes": [0, 0, 1, 2, 4, 7, 6, 3, 5, 13, 7, 8, 7, 4, 13, 14, 5]}, "mean_frequency_cm-1": 110, "mean_frequency_by_element_cm-1": {"Pt": 97, "In": 117}, "debye_temperature_of_the_mean_frequency_K": 211, "widest_gap_cm-1": 0, "zero_point_energy_meV_per_atom": 20.5, "vibrational_free_energy_meV_per_atom": {"50 K": 19, "100 K": 13, "200 K": -14, "298 K": -54, "600 K": -218, "1000 K": -495}, "vibrational_entropy_J_per_K_mol_atoms": {"50 K": 6.7, "100 K": 18.0, "200 K": 33.3, "298 K": 42.9, "600 K": 60.1, "1000 K": 72.8}, "isochoric_heat_capacity_J_per_K_mol_atoms": {"50 K": 12.0, "100 K": 20.1, "200 K": 23.6, "298 K": 24.3, "600 K": 24.8, "1000 K": 24.9}, "isochoric_specific_heat_at_298_K_J_per_g_K": 0.172, "mean_on_site_force_constant_N_per_m": {"Pt": 125, "In": 100}, "rms_displacement_along_one_axis_at_298_K_Å": {"Pt": 0.09, "In": 0.091}, "rms_displacement_along_one_axis_at_0_K_Å": {"Pt": 0.033, "In": 0.038}}, "structure": {"cell": {"a": 6.404}, "sites": [["Pt", "4a", 0, 0, 0], ["In", "8c", 0.25, 0.25, 0.25]], "relaxed_in": "r²SCAN", "starting_structure": "a measured one from the Crystallography Open Database"}, "ground_state": {"method": "r²SCAN", "program": "dft", "energy_above_hull_meV_per_atom": 0, "magnetic_order": "none"}, "notes_on_the_results": {"notes": ["The zone's boundary is listed only where a wave doubles the cell. The softest mode there has 61% of its kinetic energy on Pt and 39% on In, and moves the atoms mostly across the wavevector. Pt moves furthest.", "The spectrum has no gap wider than 6 cm⁻¹."]}, "run_times": {"this_property": ["r²SCAN single point (3 atoms, 3,456 k-points): 8 s on 4 vCPUs (Intel Xeon).", "r²SCAN single point, 9 runs: from 43 s (3 atoms, 3,456 k-points) to 2.5 min (12 atoms, 864 k-points) on 16 vCPUs, summing to 14 min.", "phonopy, phonon spectrum and thermal properties from given force constants (3 atoms): 2 s on 4 vCPUs (Intel Xeon).", "phonopy, phonon density of states from given force constants (3 atoms): 2 s on 4 vCPUs (Intel Xeon).", "phonopy, phonon dispersion from given force constants (3 atoms): 1 s on 4 vCPUs (Intel Xeon).", "Together these used 3.8 vCPU-hours."]}}